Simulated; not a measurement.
{"formula": "La2Co2Cu", "space_group": "Immm", "property": "magnetic ground state among collinear orders", "method": {"name": "r²SCAN", "program": "dft", "known_error": "On metals of V to Ni other than oxides and halides in our tests, it told rightly whether a magnet has a net moment or is an antiferromagnet in 82 of 96, made strong magnets' net moments 14% too large on average, and gave moments to 13 of 22 that have no magnetic order. Its competing phases and elements may have used any of our builds. Put on one zero, their energies agreed within 0.13 meV per atom in nine of ten, but about one magnetic run in fifty ended in another state."}, "notes": ["The moments are spins alone, and a site's is that within a sphere whose radius is about 0.4 of its atom's shortest bond.", "r²SCAN puts the magnetic metals Cr, Fe and Co too low in energy beside many of their compounds, so one that has been made can seem unstable, most of all where that element is among its competing phases.", "Plain r²SCAN's moments in the antiferromagnetic metals that we tested were about right where the measured ones are large, but 1 to 2 μB too high where those are about 2 μB or less. Plain r²SCAN also gives moments, small or large, to many metals that have no magnetic order."], "caution": "Some of these results are doubtful; see the notes after them.", "values": {"magnetic_order": "antiferromagnetic", "kind_of_order_is_decided_in_this_method": true, "net_moment_μB_per_formula_unit": 0.0, "site_moments_μB": {"La": [0.05, -0.05], "Co": [1.54, -1.54]}, "list_of_orders": [{"order": "the ground state's order (spins opposed in none of the Co–Co pairs at 2.39 Å, none at 2.42 Å, none at 4.54 Å, all at 5.09 Å and none at 5.13 Å)", "energy_meV_per_magnetic_atom": -32}, {"order": "spins opposed in none of the Co–Co pairs at 2.39 Å, none at 2.42 Å, half at 4.54 Å, 3/4 at 5.09 Å and half at 5.13 Å", "energy_meV_per_magnetic_atom": -25}, {"order": "spins opposed in none of the Co–Co pairs at 2.39 Å, none at 2.42 Å, all at 4.54 Å, half at 5.09 Å and all at 5.13 Å", "energy_meV_per_magnetic_atom": -24}, {"order": "spins opposed in none of the Co–Co pairs at 2.39 Å, none at 2.42 Å, none at 4.54 Å, half at 5.09 Å and none at 5.13 Å", "energy_meV_per_magnetic_atom": -19.2}, {"order": "parallel spins", "energy_meV_per_magnetic_atom": 0}, {"order": "spins opposed in all of the Co–Co pairs at 2.39 Å, none at 2.42 Å, none at 4.54 Å, half at 5.09 Å and all at 5.13 Å", "energy_meV_per_magnetic_atom": 187}]}, "structure": {"cell": {"a": 4.557, "b": 4.802, "c": 9.137}, "sites": [["La", "4i", 0, 0, 0.3106], ["Co", "4g", 0, 0.2503, 0], ["Cu", "2b", 0, 0.5, 0.5]], "relaxed_in": "r²SCAN", "starting_structure": "a guess, made by putting other elements into a known structure and scaling its cell"}, "ground_state": {"method": "r²SCAN", "program": "dft", "energy_above_hull_meV_per_atom": 87}, "notes_on_the_results": {"notes": ["By their coarse meshes of k-points, the list's energies can be several meV off.", "The crystal's relaxation moved far from the starting structure.", "Spins are parallel out to 4.80 Å, and opposed in all of the Co–Co pairs at 5.11 Å and in none at 5.15 Å. The spins form alternating (001) layers, 4.6 Å apart.", "This is the lowest state found from 18 collinear starts. The list's distances and energies, per Co, are from rougher runs with fewer k-points, on the structure relaxed from parallel spins. With the two compared states relaxed and with the full k-points, this state lies 34 meV per Co below parallel spins. The list leaves out further states, from +94 up."]}}